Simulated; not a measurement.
{"formula": "La2CoSi3", "space_group": "P6/mmm", "property": "electron–phonon coupling and superconductivity", "method": {"name": "An attempt at harmonic phonons and their coupling to the electrons by linear response in r²SCAN, without spin–orbit coupling, and then at the isotropic Eliashberg equations, with an assumed μ* of 0.13, the conventional value (arXiv:cond-mat/9604124), which we take at the phonons' root mean square energy", "program": "dft", "known_error": "In our tests on 39 superconductors it gave 0.3 to 5.5 times the measured transition temperature, and typically 1.3 times, on 20 its λ was typically 1.5 times the value inferred from experiment, and a few metals that hardly superconduct, or don't, got transitions of up to 12 K."}, "notes": ["With an eighth of the points on the mesh for the Fermi surface, λ comes out within 1%. The full mesh's density of states is within 3% of the converged one. The phonons' own mesh wasn't refined. At q = (0, 0, 0.5) and q = (0.5, 0, 0.5) in the reciprocal axes of the cell that is given, where a distortion would double the primitive cell, the phonons are merely interpolated, so an instability there could be missed."], "caution": "Some of these results are doubtful; see the notes after them.", "values": {"electron_phonon_coupling_lambda": null, "superconducting_temperature_K": null}, "structure": {"cell": {"a": 8.142, "c": 4.402}, "sites": [["La", "1a", 0, 0, 0], ["La", "3f", 0.5, 0, 0], ["Co", "2d", "1/3", "2/3", 0.5], ["Si", "6m", 0.1712, 0.3424, 0.5]], "relaxed_in": "r²SCAN", "starting_structure": "a guess, made by putting other elements into a structure that a learned potential had relaxed, and scaling its cell"}, "ground_state": {"method": "r²SCAN", "program": "dft", "energy_above_hull_meV_per_atom": 0, "magnetic_order": "antiferromagnetic"}, "notes_on_the_results": {"notes": ["No value is given. The ground state has moments, which a run in PBEsol didn't keep, and this calculation is of the crystal without them.", "The run's numbers follow all the same. They may be far off.", "The DFT code relaxed the crystal again in r²SCAN, where its volume is 0.7% smaller. Linear response gave its harmonic phonons and their coupling to the electrons, on a mesh that stands for a supercell 13 Å wide. The electrons' smearing of 0.4 eV, with which the phonons were calculated, can hide a weak charge-density wave. For the sums over the Fermi surface, the phonons and their coupling were interpolated onto a much denser mesh.", "Coupling: λ = 0.28, with 0.43 states per eV per atom at r²SCAN's Fermi level. The density of states is averaged over much less than 0.1 eV, and a mean over that range differs from it. The phonons that couple have a logarithmic mean of 17.1 meV and a root mean square of 22.2 meV, so λ⟨ω²⟩ = 139 meV². That product goes inversely as the mass of the atoms that move, so it weighs light atoms most, and compares the strength of scattering only between crystals of like masses. The highest phonon is 50.5 meV.", "Phonons under 15.3 meV give half of λ. By wavevector, the 43% of the zone that couples most strongly gives half. The three lowest of the 36 branches give 17%. By the atoms that move, La gives 0.10, Co gives 0.07 and Si gives 0.11.", "Transition: the isotropic Eliashberg equations give none down to 0.1 K with an assumed repulsion of μ* = 0.13, or even 0.10.", "The coupling makes the electrons 1 + λ = 1.28 times as heavy, and with that their heat capacity over the temperature is γ = 7.73 mJ/(mol K²) per formula unit. The bands alone give a plasma energy of E = 2.4 eV and a Fermi speed of v = 0.33 × 10⁶ m/s, in the mean over directions. With no isotropic transition, no gap, penetration depth or coherence length is given.", "The remaining notes are on the crystal's structure and ground state.", "Only some starts reach its moments, and DFT often gives such a metal moments that the real one lacks, so this one's may not be real.", "In its magnetic order, a distortion shifts atoms by up to 0.01 Å, which is averaged out in the structure that is given."]}, "run_times": {"this_property": ["r²SCAN single point, 2 runs (12 atoms): 19 s (45 k-points) and 60 s (396 k-points) on 4 vCPUs (Intel Xeon).", "r²SCAN relaxation (12 atoms, 225 k-points, 5 steps): 18 s on 16 vCPUs (Intel Xeon).", "r²SCAN DFPT electron–phonon coupling with its ground state, Boltzmann resistivity and Eliashberg equations (12 atoms, 324 k-points, 12-point q-mesh, 6,144-point fine k- and q-mesh): 21 min on 60 vCPUs (Intel Xeon).", "Together these used 22 vCPU-hours."]}}